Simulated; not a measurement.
{"formula": "Y2AuAs", "space_group": "Cmcm", "property": "electric field gradients and quadrupole couplings", "method": {"name": "r²SCAN", "program": "dft", "known_error": "These runs use's own PAW data, which differ from the ground state's."}, "notes": ["The gradients are for atoms at rest. Vzz is the tensor's principal value of largest size. A coupling is the size of eQVzz/h, for the isotope's tabulated quadrupole moment Q (Stone, IAEA, INDC(NDS)-0833, 2021). A site's number counts its element's sites in the structure's order.", "Spin–orbit coupling is left out, which can move the gradients at and beside Au. In our tests it moved some heavy elements' by next to nothing, and Bi's in Bi₂Se₃ by over half."], "caution": "Some of these results are doubtful; see the notes after them.", "values": {"sites": {"Y1": {"Vzz_1e21_V_per_m2": -3.41, "asymmetry": 0.69}, "Y2": {"Vzz_1e21_V_per_m2": 1.82, "asymmetry": 0.19}, "Au": {"Vzz_1e21_V_per_m2": -38.7, "asymmetry": 0.21, "Vzz_axis": "along b", "isotope": "197Au", "quadrupole_coupling_size_MHz": 512, "highest_NQR_line_MHz": 258}, "As": {"Vzz_1e21_V_per_m2": 0.85, "asymmetry": 0.69, "isotope": "75As", "quadrupole_coupling_size_MHz": 6.39, "highest_NQR_line_MHz": 3.44}}}, "structure": {"cell": {"a": 4.01, "b": 23.508, "c": 4.17}, "sites": [["Y", "4c", 0, 0.0695, 0.25], ["Y", "4c", 0, 0.3125, 0.25], ["Au", "4c", 0, 0.4555, 0.25], ["As", "4c", 0, 0.1896, 0.25]], "relaxed_in": "r²SCAN", "starting_structure": "a calculated one from the Alexandria database"}, "ground_state": {"method": "r²SCAN", "program": "dft", "energy_above_hull_meV_per_atom": 52, "magnetic_order": "none"}, "notes_on_the_results": {"notes": ["By Löwdin's projections in the DFT code, Au's d orbitals hold 9.59 electrons, and dxy + dx²−y² − (dxz + dyz)/2 − dz² is −0.02, with z along the axis of Vzz. These counts move charge from anions to cations, so they compare only between sites with like neighbours, and to about 0.03 electron. A positive imbalance makes Vzz more positive, but uneven p orbitals, which aren't counted, often outweigh it.", "The gradient at Au is less sure than the known error says. Those of linear gold(I) were 11 to 38% too small, and those of square-planar gold(III) up to 1.9 mm/s off, most of all where the measured one is near zero.", "At Y1, Y2 and As, a coarser mesh of k-points may change the gradient by up to a quarter, or by 0.04 × 10²¹ V/m² where it is small."]}, "run_times": {"this_property": ["r²SCAN single point with electric field gradients (8 atoms, 2,080 k-points): 3.6 min on 4 vCPUs (Intel Xeon).", "r²SCAN single point with electric field gradients on a coarser k-mesh as a check (8 atoms, 1,404 k-points): 1.7 min on 4 vCPUs (Intel Xeon).", "r²SCAN single point (8 atoms, 480 k-points): 32 s on 4 vCPUs (AMD EPYC).", "Together these used 24 vCPU-minutes."]}}